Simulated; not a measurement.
{"formula": "SrBiPtO6", "space_group": "P312", "property": "magnetocrystalline anisotropy and orbital moments", "method": {"name": "r²SCAN with spin–orbit coupling, by second variation with a local stand-in for r²SCAN's exchange–correlation kernel in the spins' response", "program": "dft", "known_error": "On 20 ferromagnetic metals in our tests, given their measured structures and orders, it had the measured easy direction for 15 and the anisotropy constant within a factor of two for 10, but another order can reverse its sign."}, "notes": ["These values belong to the calculated collinear order, which may well not be the real one, and another order would have others.", "The finest k-mesh has 2,744 points, with 84 empty bands and a smearing of 0.1 eV.", "The remaining notes are on the crystal's structure and ground state.", "Without a U, r²SCAN can turn an insulating oxide or halide with moments into a metal.", "The magnetic orders were compared without spin–orbit coupling, which is strong on Pt, and can change which is lowest.", "r²SCAN can give a metal moments that are too large, or that the real one lacks, and can choose the wrong order."], "caution": "The crystal's structure or ground state is in some doubt; see the notes after the results.", "values": {"anisotropy_constant_MJ_per_m3": null}, "structure": {"cell": {"a": 5.427, "c": 5.317}, "sites": [["Sr", "1a", 0, 0, 0], ["Bi", "1d", "1/3", "2/3", 0.5], ["Pt", "1f", "2/3", "1/3", 0.5], ["O", "6l", 0.3767, 0.0229, 0.7074]], "relaxed_in": "r²SCAN", "starting_structure": "a calculated one from the Alexandria database"}, "ground_state": {"method": "r²SCAN", "program": "dft", "energy_above_hull_meV_per_atom": 53, "magnetic_order": "ferromagnetic"}, "notes_on_the_results": {"notes": ["None of the figures below is given as a value, since it is an oxide or a halide that comes out as a metal, which is often false and then spoils the anisotropy.", "Spin–orbit coupling is added to the collinear state by second variation. In r²SCAN the spin moments within atomic spheres are Pt 0.30, O 0.09 μB. The net spin moment gives μ₀M = 0.09 T.", "The spins come out lying in the plane at right angles to c. Along c they cost 3.16 meV per magnetic atom more, so K = −3.73 MJ/m³, to within about 0.83 from the k-points and their smearing.", "Orbital moments within atomic spheres, in second variation, with the spins along c and then along [1 −1 0], and positive where parallel to the atom's spin: Pt 0.085 and 0.146; O 0.006 and 0.010 μB.", "The remaining notes are on the crystal's structure and ground state.", "The Pt ions lie on a symmetry axis and, by a rough count from the net moment, may have their d level partly filled. Uniform strains that split it led to no clearly lower state, but no run started from a Jahn–Teller distortion that alternates from ion to ion. So r²SCAN could have missed a gap that needs such a distortion, or an order of the orbitals or charges.", "Spin–orbit coupling takes the ground state's density of states at the Fermi level from 0.43 to 0.57 per eV per atom."]}, "run_times": {"this_property": ["r²SCAN single point with force-theorem magnetic anisotropy, 2 runs (9 atoms, 7×7×7 k-mesh, spin-polarised): 38 s and 1.9 min (14×14×14 k-mesh for the non-self-consistent bands) on 16 vCPUs (AMD EPYC).", "pymatgen, Ewald sums of magnetic dipoles: 1 s on 4 vCPUs (AMD EPYC).", "Together these used 40 vCPU-minutes."]}}